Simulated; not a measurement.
{"formula": "PuHSe", "space_group": "P-6m2", "property": "electric field gradients and quadrupole couplings", "method": {"name": "r²SCAN", "program": "dft", "known_error": "In our tests on 74 crystals, none a known magnet or with a U, 83 quadrupole couplings lay typically 10% from the measured ones, but small ones can be far off, and in four salts with nearly degenerate d orbitals Fe's Mössbauer splittings were mostly 1.6 to 3 times too large."}, "notes": ["The gradients are for atoms at rest. Vzz is the tensor's principal value of largest size. A coupling is the size of eQVzz/h, for the isotope's tabulated quadrupole moment Q (Stone, IAEA, INDC(NDS)-0833, 2021).", "Spin–orbit coupling is left out, which can move the gradients at and beside Pu. In our tests it moved some heavy elements' by next to nothing, and Bi's in Bi₂Se₃ by over half.", "The gradients are those of the magnetic state, whose order, uneven filling of the orbitals or slight distortion can give a site a gradient or an asymmetry that the structure's symmetry forbids. Where it makes a site's atoms differ, the largest is given. An NQR line leaves out the hyperfine field of that order, which would split it.", "Our tests had no ²H.", "The remaining notes are on the crystal's structure and ground state.", "A partly filled 5f shell has several states in r²SCAN, and a calculation can end in one that is up to 0.1 eV per atom above the lowest, with another gap and another ranking of the magnetic orders. In our tests, r²SCAN's volumes for metals with moments on plutonium ran from 6% too small to 10% too large.", "The ground state's moments on plutonium are the spins alone, without the orbital moments that spin–orbit coupling brings. The real moments on plutonium, and their order, may be quite different, and in many such metals they vanish.", "DFT can miss strong correlation in the 5f bands of plutonium, so the real states at the Fermi level may be quite different.", "r²SCAN can give a metal moments that are too large, or that the real one lacks, and can choose the wrong order."], "caution": "Some of these results are doubtful; see the notes after them.", "values": {"sites": {"Pu": {"Vzz_1e21_V_per_m2": null}, "H": {"Vzz_1e21_V_per_m2": -0.5, "asymmetry": 0.06, "Vzz_axis": "along c", "isotope": "2H", "quadrupole_coupling_size_MHz": 0.034, "highest_NQR_line_MHz": 0.026}, "Se": {"Vzz_1e21_V_per_m2": 4.65, "asymmetry": 0.02}}}, "structure": {"cell": {"a": 3.927, "c": 3.997}, "sites": [["Pu", "1a", 0, 0, 0], ["H", "1c", "1/3", "2/3", 0], ["Se", "1f", "2/3", "1/3", 0.5]], "relaxed_in": "r²SCAN", "starting_structure": "a calculated one from the Alexandria database"}, "ground_state": {"method": "r²SCAN", "program": "dft", "energy_above_hull_meV_per_atom": 0, "magnetic_order": "ferromagnetic", "kind_of_order_is_decided_in_this_method": false}, "notes_on_the_results": {"notes": ["In 10²¹ V/m², Vzz comes out as −15.1 (asymmetry 0.98) at Pu. That isn't given as a value, since the f shell may be partly filled, and this calculation can't be relied on for which of its orbitals are filled.", "At Se, a coarser mesh of k-points may change the gradient by up to a quarter, or by 0.04 × 10²¹ V/m² where it is small.", "Where the asymmetry is near 1, Vzz's sign and axis say little.", "The remaining notes are on the crystal's structure and ground state.", "The magnetic order is undecided, since an order that lay near or below parallel spins in rougher runs has no final run on this structure.", "The gap depends on the magnetic order: on the k-points of the final runs in r²SCAN, an order with opposed spins at +9.5 meV per Pu has a gap of about 0.4 eV, where the given order has none.", "A distortion to a lower symmetry shifts atoms by up to 0.01 Å, which is averaged out in the structure that is given.", "The ground state's bands, in r²SCAN, touch or overlap only slightly, and that functional can close a real gap.", "Spin–orbit coupling takes the ground state's density of states at the Fermi level from 0.13 to 0.05 per eV per atom."]}, "run_times": {"this_property": ["r²SCAN single point with electric field gradients, 2 runs (6 atoms, spin-polarised): 94 s (1,728 k-points) and 10 min (4,320 k-points) on 16 vCPUs (Intel Xeon)."]}}